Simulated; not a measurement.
{"formula": "KSbBrF3", "space_group": "P-1", "property": "relaxed structure and formation energy", "method": {"name": "r²SCAN", "program": "dft", "known_error": "On oxides and halides in our tests, it missed measured formation enthalpies by 0.07 eV per atom and volumes by 1% on average. Its competing phases and elements may have used any of our builds. Put on one zero, their energies agreed within 0.13 meV per atom in nine of ten, but about one magnetic run in fifty ended in another state."}, "notes": ["A learned potential took the relaxation's first steps, and DFT finished it. No distortion of lower symmetry was looked for, except any that an order of spins or orbitals brings, so the crystal may be unstable against one.", "The values with spin–orbit coupling rest on a further run, with no atom moved. All the others leave it out.", "The hull is built from a list of measured and predicted phases of these elements, in the same method. Most of those were relaxed by a learned potential and then loosely by DFT, which in a few left the potential's cell as it was.", "A label such as F1 counts that element's sites, in the structure's order.", "The formation energy is relative to bcc K, rhombohedral Sb, solid Br₂ and F₂ molecules.", "Our list of phases has no other structure of this formula, so none was compared.", "The gap of a halide in r²SCAN is typically 25 to 35% too narrow, by our tests."], "values": {"formation_energy_eV_per_atom": -2.361, "energy_above_hull_meV_per_atom": 0, "cohesive_energy_eV_per_atom": 3.59, "band_gap_eV": 4.13, "gap_is_direct": false, "least_direct_gap_eV": 4.28, "density_g_per_cm3": 3.96, "volume_Å3_per_atom": 20.82, "magnetic_order": "none", "formation_energy_with_spin_orbit_eV_per_atom": -2.353, "band_gap_with_spin_orbit_eV": 4.04, "least_direct_gap_with_spin_orbit_eV": 4.18, "dimensions_of_bonding": 3, "is_polar": false, "nearest_neighbours_Å": {"Sb–F": 1.97, "K–F": 2.68, "Sb–Br": 3.06}, "neighbours": {"K": "7 F at 2.68 to 3.05 Å and 3 Br (1 at 3.40, 1 at 3.48 and 1 at 3.96 Å) [1 more F at 3.96 Å]", "Sb": "4 F (2 at 1.97, 1 at 1.99 and 1 at 2.72 Å) and 2 Br at 3.06 and 3.10 Å", "Br": "2 Sb at 3.06 and 3.10 Å and 3 K (1 at 3.40, 1 at 3.48 and 1 at 3.96 Å)", "F1": "2 Sb at 1.97 and 2.72 Å and 2 K at 2.75 and 3.05 Å", "F2": "1 Sb at 1.99 Å and 3 K (1 at 2.77, 1 at 2.91 and 1 at 2.94 Å)", "F3": "1 Sb at 1.97 Å and 2 K at 2.68 and 2.73 Å"}, "shortest_distances_of_other_pairs_Å": {"Sb–Sb": 3.74, "K–Sb": 3.99}, "lowest_mixture_of_other_formulas": [{"formula": "KSbF4", "space_group": "Pmmn", "share_of_atoms": 0.556, "formation_energy_eV_per_atom": -2.741, "structure_is_from": "the Materials Project"}, {"formula": "K3Sb2Br9", "space_group": "P2_1/c", "share_of_atoms": 0.259, "formation_energy_eV_per_atom": -1.279, "structure_is_by_analogy": true}, {"formula": "KSb2F7", "space_group": "P2_1/c", "share_of_atoms": 0.185, "formation_energy_eV_per_atom": -2.652, "structure_is_from": "the Materials Project"}], "energy_above_that_mixture_meV_per_atom": -16}, "structure": {"cell": {"a": 4.372, "b": 7.451, "c": 8.77, "alpha": 109.24, "beta": 100.47, "gamma": 104.58}, "sites": [["K", "2i", 0.0204, 0.1964, 0.3579], ["Sb", "2i", 0.3037, 0.6686, 0.2112], ["Br", "2i", 0.4344, 0.2688, 0.0791], ["F", "2i", 0.2144, 0.2456, 0.6896], ["F", "2i", 0.2961, 0.6219, 0.421], ["F", "2i", 0.3999, 0.9618, 0.3206]], "relaxed_in": "r²SCAN", "before_relaxation": {"source": "a calculated one from the Open Quantum Materials Database", "space_group": "P-1", "cell": {"a": 4.236, "b": 7.219, "c": 8.59, "alpha": 108.91, "beta": 100.39, "gamma": 104.47}, "sites": [["K", "2i", 0.0253, 0.2035, 0.3596], ["Sb", "2i", 0.2875, 0.6638, 0.2047], ["Br", "2i", 0.4278, 0.257, 0.0724], ["F", "2i", 0.2049, 0.2508, 0.6936], ["F", "2i", 0.2952, 0.6105, 0.4214], ["F", "2i", 0.4061, 0.9694, 0.3182]]}}, "notes_on_the_results": {"notes": ["Through its 2 Br and 4 F, Sb shares an edge with 1 Sb, and corners with 2 Sb (Sb–F–Sb 137°). That count leaves out K.", "The relaxed crystal is itself among the listed phases, one from OQMD.", "No moments survive from a start with parallel spins.", "The band gap is indirect, from the zone-boundary point k = (0, 0, 0.5) to the zone-boundary point k = (0, 0.5, −0.5). The least direct gap lies at the zone-boundary point k = (0, 0.5, −0.5). Here k is in the reciprocal axes of the conventional cell."]}, "run_times": {"relaxation_and_ground_state": ["The learned potential PET-MAD, first guess at the structure, which DFT may not use (12 atoms): 11 s on 4 vCPUs (AMD EPYC).", "r²SCAN single point, 2 runs (12 atoms): 5 s (36 k-points) and 17 s (48 k-points, spin-polarised) on 4 vCPUs (AMD EPYC).", "r²SCAN relaxation, 2 runs (12 atoms): 11 s (48 k-points, 8 steps) and 13 s (168 k-points, 2 steps) on 16 vCPUs (AMD EPYC).", "r²SCAN single point with band energies, 2 runs (12 atoms, 48 k-points): 7 s (bands at 187 k-points) and 8 s (bands at 45 k-points) on 16 vCPUs (AMD EPYC).", "r²SCAN single point with band energies (12 atoms, 48 k-points, bands at 30 k-points): 17 s on 4 vCPUs (AMD EPYC).", "r²SCAN+SOC single point with band energies (12 atoms, 36 k-points, bands at 13 k-points): 9 s on 16 vCPUs (AMD EPYC).", "Together these used 16 vCPU-minutes."]}}